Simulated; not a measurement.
{"formula": "C14H14N4S2", "space_group": "P2_1/c", "property": "band gap", "method": {"name": "HSE06, without phonons or spin–orbit coupling, but for the values that name the coupling", "program": "dft", "known_error": ""}, "notes": ["Coordinates of k are in the reciprocal axes of the conventional cell."], "values": {"band_gap_eV": 2.76, "gap_type": "direct", "valence_top_at": "Γ", "conduction_bottom_at": "Γ", "least_direct_gap_eV": 2.76, "band_gap_with_spin_orbit_eV": 2.76}, "structure": {"cell": {"a": 8.053, "b": 5.26, "c": 16.053, "beta": 94.64}, "sites": [["C", "4e", 0.0829, 0.0629, 0.4933], ["C", "4e", 0.1394, 0.7127, 0.2189], ["C", "4e", 0.27, 0.0997, 0.0464], ["C", "4e", 0.2677, 0.5389, 0.2353], ["C", "4e", 0.2728, 0.5966, 0.6148], ["C", "4e", 0.4049, 0.5534, 0.1881], ["C", "4e", 0.4075, 0.7621, 0.6266], ["H", "4e", 0.0409, 0.2083, 0.0902], ["H", "4e", 0.0307, 0.7925, 0.7546], ["H", "4e", 0.2734, 0.0036, 0.9856], ["H", "4e", 0.2596, 0.1024, 0.784], ["H", "4e", 0.3807, 0.2224, 0.0535], ["H", "4e", 0.5087, 0.0772, 0.6989], ["H", "4e", 0.5121, 0.7491, 0.5883], ["N", "4e", 0.1221, 0.2488, 0.5462], ["N", "4e", 0.1415, 0.6073, 0.6602], ["S", "4e", 0.1999, 0.5299, 0.9176]], "relaxed_in": "r²SCAN+rVV10", "starting_structure": "a measured one from the Crystallography Open Database"}, "ground_state": {"method": "r²SCAN+rVV10", "program": "dft", "energy_above_hull_meV_per_atom": 203, "band_gap_eV": 1.88, "magnetic_order": "none"}, "notes_on_the_results": {"notes": ["The valence bands are as high at a point near k = (0.27, 0, 0.1), to within 0.01 eV.", "Spin–orbit coupling doesn't change the gap in r²SCAN on this structure, and so is taken not to change HSE06's.", "The remaining notes are on the crystal's structure and ground state.", "Its volume ends 6% smaller than in the measured structure from which it began. The calculation leaves out thermal and zero-point expansion."]}, "run_times": {"this_property": ["HSE06 single point with band energies (68 atoms, 18 k-points, bands at 7 k-points): 84 s on 32 vCPUs (Intel Xeon).", "r²SCAN single point, 2 runs (68 atoms): 5 s (18 k-points) and 11 s (60 k-points) on 16 vCPUs (AMD EPYC).", "r²SCAN single point with band energies, 2 runs (68 atoms, 18 k-points): 14 s (bands at 17 k-points) and 33 s (bands at 43 k-points) on 16 vCPUs (Intel Xeon).", "r²SCAN+SOC single point with band energies (68 atoms, 18 k-points, with a search for the band edges over many further k-points): 40 s on 16 vCPUs (Intel Xeon).", "Together these used 72 vCPU-minutes.", "Of these, the runs added for a study of the band edges with spin–orbit coupling (methods run: r²SCAN, r²SCAN+SOC) used 27 vCPU-minutes.", "A calculation may also rest on runs that weren't added for it."]}}